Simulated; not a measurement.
{"formula": "RbAtBr4", "space_group": "C2/c", "property": "spin–orbit splittings at the band edges", "method": {"name": "r²SCAN with spin–orbit coupling", "program": "dft", "known_error": "In our tests on 11 semiconductors with no atom heavier than tellurium, r²SCAN's split-off energies were typically 5% under the measured ones (in Carrier and Wei, arXiv:cond-mat/0403409), while its gaps are usually too narrow, and its spin splittings have had only one test against measurement (Sakano et al., arXiv:1205.3005)."}, "notes": ["The bands, and so the gap, were made self-consistent with spin–orbit coupling, with no atom moved.", "The crystal has an inversion, which with time reversal keeps every level twofold, so no band's spins are split.", "Coordinates of k are in the reciprocal axes of the conventional cell.", "The remaining notes are on the crystal's structure and ground state.", "Nearly all the compounds of At from which the hull is built are copies of like elements' compounds, so a missing competing phase is likelier than usual.", "Spin–orbit coupling, left out unless a result names it, is strong in At. In our r²SCAN tests it raised four astatides' formation energies by 0.2 eV per At atom, lowered KAtF₄'s by as much, and narrowed the astatides' gaps by up to 0.9 eV.", "The gap of a halide in r²SCAN+rVV10 is typically 25 to 35% too narrow, by our tests.", "With spin–orbit coupling a gap in r²SCAN+rVV10 is usually too narrow, so it needn't be nearer the real one than the gap without."], "values": {"r²SCAN_gap_without_the_coupling_eV": 2.13, "r²SCAN_gap_with_the_coupling_eV": 1.92, "valence_top_at": "near k = (0.54, 0.46, 0.2)", "conduction_bottom_at": "Γ", "valence_spin_splitting_meV": 0, "valence_spin_splitting_coefficient_α_eV_Å": 0, "conduction_spin_splitting_meV": 0, "conduction_spin_splitting_coefficient_α_eV_Å": 0}, "structure": {"cell": {"a": 13.15, "b": 5.977, "c": 11.204, "beta": 98.23}, "sites": [["Rb", "4e", 0, 0.2475, 0.25], ["At", "4c", 0.25, 0.25, 0], ["Br", "8f", 0.0427, 0.2459, 0.9212], ["Br", "8f", 0.229, 0.103, 0.6534]], "relaxed_in": "r²SCAN+rVV10", "starting_structure": "a guess, made by putting other elements into another crystal's structure, with its cell estimated from like compounds, by learned potentials and a fit to DFT's volumes"}, "ground_state": {"method": "r²SCAN+rVV10", "program": "dft", "energy_above_hull_meV_per_atom": 0, "magnetic_order": "none"}, "notes_on_the_results": {"notes": ["Without the coupling, neither edge is a threefold level that lies clear of the other bands, so no split-off energy is given."]}, "run_times": {"this_property": ["r²SCAN single point, 2 runs (12 atoms): 17 s (24 k-points) and 37 s (98 k-points) on 4 vCPUs (Intel Xeon).", "r²SCAN single point with band energies (12 atoms, 24 k-points, bands at 66 k-points): 19 s on 16 vCPUs (Intel Xeon).", "r²SCAN single point with band energies (12 atoms, 24 k-points, bands at 20 k-points): 33 s on 4 vCPUs (Intel Xeon).", "r²SCAN+SOC single point with band energies (12 atoms, 24 k-points, with a search for the band edges over many further k-points): 8.0 min on 16 vCPUs (Intel Xeon).", "Together these used 2.3 vCPU-hours."]}}